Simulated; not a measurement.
{"formula": "Pt2Zn3Ge2", "space_group": "P6_3/mmc", "property": "relaxed structure and formation energy", "method": {"name": "r²SCAN", "program": "dft", "known_error": "On alloys and other crystals with few anions or none in our tests, it missed measured formation enthalpies by 0.05 eV per atom and volumes by 1.5% on average. Its competing phases and elements may have used any of our builds. Put on one zero, their energies agreed within 0.13 meV per atom in nine of ten, but about one magnetic run in fifty ended in another state."}, "notes": ["A learned potential took the relaxation's first steps, and DFT finished it. No distortion of lower symmetry was looked for, except any that an order of spins or orbitals brings, so the crystal may be unstable against one.", "The values with spin–orbit coupling rest on a further run, with no atom moved. All the others leave it out.", "The hull is built from a list of measured and predicted phases of these elements, in the same method. Most of those were relaxed by a learned potential and then loosely by DFT, which in a few left the potential's cell as it was.", "In our tests the cohesive energies of 22 transition metals missed by 0.4 eV per atom on average, and a compound carries its elements' errors in proportion.", "The states at the Fermi level are averaged over about 0.1 eV.", "A label such as Pt1 counts that element's sites, in the structure's order.", "The formation energy is relative to fcc Pt, hcp Zn and diamond Ge.", "Our list of phases has no other structure of this formula, so none was compared."], "structure": {"cell": {"a": 4.213, "c": 15.049}, "sites": [["Pt", "2a", 0, 0, 0], ["Pt", "2c", "1/3", "2/3", 0.25], ["Zn", "2d", "1/3", "2/3", 0.75], ["Zn", "4e", 0, 0, 0.1667], ["Ge", "4f", "1/3", "2/3", 0.0694]], "relaxed_in": "r²SCAN", "before_relaxation": {"source": "a calculated one, made by putting other elements into a structure from the Materials Project or the Crystallography Open Database and relaxing it with the learned potential PET-OMat", "space_group": "P6_3/mmc", "cell": {"a": 4.266, "c": 15.288}, "sites": [["Pt", "2a", 0, 0, 0], ["Pt", "2c", "1/3", "2/3", 0.25], ["Zn", "2d", "1/3", "2/3", 0.75], ["Zn", "4e", 0, 0, 0.1658], ["Ge", "4f", "1/3", "2/3", 0.0679]]}}, "values": {"formation_energy_eV_per_atom": -0.351, "energy_above_hull_meV_per_atom": 53, "cohesive_energy_eV_per_atom": 3.71, "band_gap_eV": 0.0, "states_at_fermi_level_per_eV_per_atom": 0.25, "unenhanced_sommerfeld_coefficient_mJ_per_K2_per_mol_of_atoms": 0.59, "density_g_per_cm3": 10.5, "volume_Å3_per_atom": 16.53, "magnetic_order": "none", "formation_energy_with_spin_orbit_eV_per_atom": -0.341, "band_gap_with_spin_orbit_eV": 0.0, "states_at_fermi_level_with_spin_orbit_per_eV_per_atom": 0.25, "dimensions_of_bonding": 3, "is_polar": false, "nearest_neighbours_Å": {"Pt–Zn": 2.43, "Zn–Zn": 2.51, "Pt–Ge": 2.65}, "neighbours": {"Pt1": "2 Zn at 2.51 Å and 6 Ge at 2.65 Å", "Pt2": "9 Zn (3 at 2.43 and 6 at 2.74 Å) and 2 Ge at 2.72 Å", "Zn1": "3 Pt at 2.43 Å and 6 Zn at 2.74 Å", "Zn2": "4 Zn (1 at 2.51 and 3 at 2.74 Å), 4 Pt (1 at 2.51 and 3 at 2.74 Å) and 3 Ge at 2.84 Å", "Ge": "4 Pt (3 at 2.65 and 1 at 2.72 Å) and 3 Zn at 2.84 Å"}, "shortest_distances_of_other_pairs_Å": {"Ge–Ge": 3.21}, "lowest_mixture_of_other_formulas": [{"formula": "Pt7Zn12", "space_group": "Pbam", "share_of_atoms": 0.679, "formation_energy_eV_per_atom": -0.542, "structure_is_from": "the Materials Project"}, {"formula": "Ge", "share_of_atoms": 0.232}, {"formula": "Pt2Ge3", "space_group": "Pnma", "share_of_atoms": 0.089, "formation_energy_eV_per_atom": -0.408, "structure_is_from": "the Materials Project"}], "energy_above_that_mixture_meV_per_atom": 53}, "notes_on_the_results": {"notes": ["The relaxed crystal is itself among the listed phases, one built by analogy with a form of Pt₂Zn₃Sn₂.", "No lower state came from starting with parallel spins."]}, "run_times": {"relaxation_and_ground_state": ["The learned potential PET-MAD, first guess at the structure, which DFT may not use (14 atoms): 12 s on 4 vCPUs (AMD EPYC).", "r²SCAN single point, 5 runs (14 atoms): from 13 s (243 k-points, light settings) to 28 s (576 k-points) on 4 vCPUs (AMD EPYC), summing to 99 s.", "r²SCAN relaxation, 2 runs (14 atoms, 4 steps): 9 s (243 k-points) and 10 s (576 k-points) on 16 vCPUs (AMD EPYC).", "r²SCAN single point with band energies (14 atoms, 300 k-points, bands at 108 k-points): 12 s on 16 vCPUs (AMD EPYC).", "r²SCAN single point with density of states (14 atoms, 98 k-points, 784-point k-mesh for the density of states): 24 s on 4 vCPUs (AMD EPYC).", "r²SCAN+SOC single point with density of states (14 atoms, 98 k-points, 784-point k-mesh for the density of states): 32 s on 16 vCPUs (AMD EPYC).", "Together these used 26 vCPU-minutes."]}}